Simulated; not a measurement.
{"formula": "Ca3YGa4", "space_group": "P4/mmm", "property": "optical response and colour of a metal", "method": {"name": "r²SCAN", "program": "dft", "known_error": "In our tests on 21 metals, its reflectance near 633 nm missed the measured one by 4 percentage points in the median, but by 19 to 28 in copper, TiN and AuAl₂, and in an earlier test by 38 in VN."}, "notes": ["The spectrum is that of independent particles, without local fields or spin–orbit coupling. The free electrons' damping isn't calculated, but taken as 0.1 eV. The transitions between bands are smeared by 0.1 eV, and their lifetimes, which would smooth peaks and dips, are left out.", "A reflectance is a flat surface's at normal incidence, and the colour is that of its mirror reflection in daylight. They and ε are means over polarisations. The film is free-standing and has that mean ε, and the sunlight is AM1.5G. The sphere is far smaller than the wavelength, and a value for a range is a mean over photon energy. The dip is the lowest clear local minimum from 390 to 750 nm, and its place is only rough.", "The lowest plasmon is taken as the first energy at which ε₁ rises through zero with an ε₂ under 2, or under 5 if that zero is sharp. The strongest peak of energy loss can lie far higher. Over 8 eV ε₁ often grazes zero, so the plasmon can be many eV wide, and another zero could have counted. Its energy hasn't been tested against measurement."], "values": {"unscreened_plasma_energy_of_free_electrons_eV": 5.26, "least_unscreened_plasma_energy_over_polarisations_eV": 5.07, "polarisation_of_plasmon_and_onset": "none, as they are those of the mean ε", "lowest_plasmon_eV": 11.55, "interband_onset_eV": null, "reflectance_percent": {"450 nm": 60, "550 nm": 62, "633 nm": 57, "650 nm": 57}, "permittivity_at_633_nm": {"ε1": -3.5, "ε2": 20}, "dip_in_reflectance": {"wavelength_nm": 670, "reflectance_percent": 56}, "interband_ε2": {"0.5 eV": 37, "0.75 eV": 24, "1 eV": 22, "1.25 eV": 20, "1.5 eV": 18, "2 eV": 20, "3 eV": 10, "5 eV": 4.3}, "plasmonic_quality_−ε1/ε2_at_633_nm": 0.17, "colour_CIELAB": {"L*": 82, "a*": -3, "b*": 1, "C*": 3}, "sunlight_absorbed_by_an_opaque_piece_percent": 36, "daylight_through_a_10_nm_film_percent": 23, "width_of_hyperbolic_range_eV": 0.0, "absorption_of_a_small_sphere_in_water_um2_per_um3": {"400 to 700 nm": 18, "700 to 1350 nm": 6.6}, "mean_interband_ε2_from_800_to_2500_nm": 23}, "structure": {"cell": {"a": 3.616, "c": 14.585}, "sites": [["Ca", "1a", 0, 0, 0], ["Ca", "2g", 0, 0, 0.2526], ["Y", "1b", 0, 0, 0.5], ["Ga", "2h", 0.5, 0.5, 0.1274], ["Ga", "2h", 0.5, 0.5, 0.3811]], "relaxed_in": "r²SCAN", "starting_structure": "a calculated one from the Alexandria database"}, "ground_state": {"method": "r²SCAN", "program": "dft", "energy_above_hull_meV_per_atom": 69, "magnetic_order": "none"}, "notes_on_the_results": {"notes": ["The free electrons' plasma energy is 5.26 eV (5.3 across c and 5.1 along c). With the transitions between bands, the lowest plasmon lies at 11.55 eV, where the mean ε₁ rises through zero and ε₂, with the free electrons' part, is 0.42.", "The mean ε₂ of the transitions between bands is already over 1 at 0.3 eV, the lowest energy that is looked at, so no onset is given. A clear window, in which it stays under 1 just above the plasmon, is looked for only where the plasmon lies under 5 eV.", "The absorption of a small sphere of it in water has no strong, clear peak between 0.5 and 5 eV, but rises to 101 μm² per μm³ by 5 eV. The sphere's plasmon needs ε₁ near −3.5 and a small ε₂."]}, "run_times": {"this_property": ["r²SCAN single point with independent-particle optics (8 atoms, 288 k-points, 124 bands, k·p interpolation between the k-points): 74 s on 4 vCPUs (AMD EPYC)."]}}